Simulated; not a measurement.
{"formula": "LuVO4", "space_group": "P4/nbm", "property": "band gap under pressure", "method": {"name": "r²SCAN, from cells of slightly less and more volume with the shape and atoms relaxed, at 0 K", "program": "dft", "known_error": "In our tests of r²SCAN on nine mostly stiff crystals without moments, the gap's dE/d ln V was on average 1.0 eV from the measured one and its dE/dP 7 meV per GPa, though a soft crystal's error per GPa can be many times that."}, "notes": ["The remaining notes are on the crystal's structure and ground state.", "In our tests on thirteen oxides of pentavalent V, the gap in r²SCAN was from 13% narrower than the measured one to 30% wider, and more often wider."], "caution": "Some of these results are doubtful; see the notes after them.", "structure": {"origin_choice": 2, "cell": {"a": 5.335, "c": 4.714}, "sites": [["Lu", "2a", 0.25, 0.25, 0], ["V", "2d", 0.75, 0.25, 0.5], ["O", "8m", 0.0767, 0.9233, 0.2587]], "relaxed_in": "r²SCAN", "starting_structure": "a calculated one from the Open Quantum Materials Database"}, "values": {"gap_slope_with_pressure_meV_per_GPa": -2.9, "gap_slope_with_log_volume_eV": 0.47, "least_direct_gap_slope_with_log_volume_eV": 0.47, "hydrostatic_bulk_modulus_GPa": 162}, "measured": ["Measured on LuVO4 (I41/amd): bulk modulus 147 GPa (powder, high-pressure X-ray diffraction in methanol-ethanol).", "Measured on LuVO4 (I41/amd): pressure slope of the gap 18.9 meV/GPa (by optical absorption, on a single crystal)."], "ground_state": {"method": "r²SCAN", "program": "dft", "energy_above_hull_meV_per_atom": 75, "band_gap_eV": 2.49, "magnetic_order": "none"}, "notes_on_the_results": {"notes": ["With 2% less and more volume (steps of 0.02 in ln V), and the shape and atoms relaxed, the pressure changes by +3.38 and −3.09 GPa, which is a bulk modulus of 162 GPa. Each 1% of volume changes a by 0.41% and c by 0.19%.", "The r²SCAN gap changes by −9 meV when squeezed and by +10 meV when stretched, so dE/d ln V is 0.47 eV and dE/dP is −2.9 meV per GPa.", "The gap stays direct, so the least direct gap has nearly the same slope.", "A slope of under 1 eV in the volume is within the method's error, so even its sign is unsure.", "The remaining notes are on the crystal's structure and ground state.", "The crystal's relaxation began in space group P2/c with 12 atoms in the primitive cell, and ended within 0.03 Å of the higher symmetry of space group P4/nbm.", "The crystal lies 75 meV per atom above another structure of this formula, a measured one (COD 9013518) in space group I4_1/amd."]}, "run_times": {"this_property": ["r²SCAN relaxation in a fixed cell, 7 runs (12 atoms, 280 k-points): from 8 s (1 step) to 15 s (3 steps) on 16 vCPUs (AMD EPYC), summing to 82 s.", "r²SCAN single point with band energies, 3 runs (12 atoms, 72 k-points, bands at 46 k-points): 8 to 9 s each on 4 vCPUs (AMD EPYC), summing to 25 s.", "Together these used 24 vCPU-minutes."]}}